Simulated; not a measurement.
{"series": "Cl on Se in wurtzite CdSe", "what_changes": "the dopant's concentration, and with it the shape of its ordered array", "about": "These values are gathered from the members' own records, and the series may have further members that aren't given here. A pair of members is compared in the methods that have both. The methods disagree on it if two put it in opposite orders, each by more than any stated margin, and it's otherwise too close to tell if one is within that margin. Signs are counted likewise. A percentage is null where the mean size is within the margin. Agreement between methods doesn't show that they're right.", "quantities": [{"quantity": "free electrons for each dopant, with holes negative", "methods_and_checks": ["Plane-wave PAW calculations in VASP 6.6.1 (our patched build) of ordered supercells with the undoped lattice, on r²SCAN's structures (with rVV10 in a layered host), with no spin–orbit coupling. Our own script unfolds their bands onto the host's."], "members": [{"member": "1.39% of the Se sites (2.4×10²⁰ cm⁻³)", "r²SCAN": 1.0, "TASK": 1.0, "LAK": 1.0}, {"member": "2.78% of the Se sites (4.9×10²⁰ cm⁻³)", "HSE06": 1.0, "r²SCAN": 1.0, "TASK": 1.0, "LAK": 1.0}, {"member": "6.25% of the Se sites (1.1×10²¹ cm⁻³)", "HSE06": 1.0, "r²SCAN": 1.0, "TASK": 1.0, "LAK": 1.0}], "agreement": {"margin": 0.15, "all methods": {"on_each_member's_sign": {"agree": 3, "disagree": 0}, "on_each_pair's_order": {"agree": 0, "disagree": 0, "too_close_to_tell": 3}}, "TASK against r²SCAN": {"on_each_member's_sign": {"agree": 3, "disagree": 0}, "on_each_pair's_order": {"agree": 0, "disagree": 0, "too_close_to_tell": 3}, "mean_difference": 0.0, "mean_absolute_difference_as_percent_of_the_mean_size": 0.0, "mean_absolute_difference_in_changes_between_members_as_percent_of_their_mean_size": null}, "LAK against r²SCAN": {"on_each_member's_sign": {"agree": 3, "disagree": 0}, "on_each_pair's_order": {"agree": 0, "disagree": 0, "too_close_to_tell": 3}, "mean_difference": 0.0, "mean_absolute_difference_as_percent_of_the_mean_size": 0.0, "mean_absolute_difference_in_changes_between_members_as_percent_of_their_mean_size": null}, "HSE06 against r²SCAN": {"on_each_member's_sign": {"agree": 2, "disagree": 0}, "on_each_pair's_order": {"agree": 0, "disagree": 0, "too_close_to_tell": 1}, "mean_difference": 0.0, "mean_absolute_difference_as_percent_of_the_mean_size": 0.0, "mean_absolute_difference_in_changes_between_members_as_percent_of_their_mean_size": null}}}, {"quantity": "the change in the gap between the host's band edges, at the undoped lattice, in eV", "methods_and_checks": ["Plane-wave PAW calculations in VASP 6.6.1 (our patched build) of ordered supercells with the undoped lattice, on r²SCAN's structures (with rVV10 in a layered host), with no spin–orbit coupling. Our own script unfolds their bands onto the host's. None of these functionals has the carriers' dynamical screening, which narrows a real doped crystal's gap, and only the hybrid has part of their exchange. The gap's narrowing by carriers missed our check: for Si in β-Ga₂O₃ and Zn in GaAs, HSE06 gave only about 12% of that inferred from measurements, and the meta-GGAs about 5%. For 11 isovalent dopants in tetrahedral hosts and In₂O₃, HSE06's change of gap, with the lattice free, always had the measured sign, and a median error of 0.02 eV, or 18% (15 to 34% in the meta-GGAs). It missed our check on the differences between one host's dopants. The array's shape matters. For 147 dopants in two shapes of cell, scaled to one concentration, r²SCAN's change of gap differed by a median of 0.012 eV (28% of it), and for one in ten by over 0.04 eV, or more than its own size. The edges are the host's own, at Γ and at Γ, and each is the mean of any states that the dopant splits, at one k-point of the cell. Its own states, a split-off one or another valley may lie further into the gap."], "members": [{"member": "1.39% of the Se sites (2.4×10²⁰ cm⁻³)", "r²SCAN": -0.013, "TASK": -0.022, "LAK": -0.018}, {"member": "2.78% of the Se sites (4.9×10²⁰ cm⁻³)", "HSE06": -0.068, "r²SCAN": -0.032, "TASK": -0.048, "LAK": -0.039}, {"member": "6.25% of the Se sites (1.1×10²¹ cm⁻³)", "HSE06": -0.173, "r²SCAN": -0.1, "TASK": -0.134, "LAK": -0.113}], "agreement": {"margin": 0.01, "all methods": {"on_each_member's_sign": {"agree": 3, "disagree": 0}, "on_each_pair's_order": {"agree": 3, "disagree": 0}}, "TASK against r²SCAN": {"on_each_member's_sign": {"agree": 3, "disagree": 0}, "on_each_pair's_order": {"agree": 3, "disagree": 0}, "mean_difference": -0.0197, "mean_absolute_difference_as_percent_of_the_mean_size": 40.7, "mean_absolute_difference_in_changes_between_members_as_percent_of_their_mean_size": 28.7}, "LAK against r²SCAN": {"on_each_member's_sign": {"agree": 3, "disagree": 0}, "on_each_pair's_order": {"agree": 3, "disagree": 0}, "mean_difference": -0.00833, "mean_absolute_difference_as_percent_of_the_mean_size": 17.2, "mean_absolute_difference_in_changes_between_members_as_percent_of_their_mean_size": 9.2}, "HSE06 against r²SCAN": {"on_each_member's_sign": {"agree": 2, "disagree": 0}, "on_each_pair's_order": {"agree": 1, "disagree": 0}, "mean_difference": -0.0545, "mean_absolute_difference_as_percent_of_the_mean_size": 82.6, "mean_absolute_difference_in_changes_between_members_as_percent_of_their_mean_size": 54.4}}}, {"quantity": "the change in the gap once the lattice is free, in eV", "methods_and_checks": ["Plane-wave PAW calculations in VASP 6.6.1 (our patched build) of ordered supercells with the undoped lattice, on r²SCAN's structures (with rVV10 in a layered host), with no spin–orbit coupling. Our own script unfolds their bands onto the host's. None of these functionals has the carriers' dynamical screening, which narrows a real doped crystal's gap, and only the hybrid has part of their exchange. The gap's narrowing by carriers missed our check: for Si in β-Ga₂O₃ and Zn in GaAs, HSE06 gave only about 12% of that inferred from measurements, and the meta-GGAs about 5%. For 11 isovalent dopants in tetrahedral hosts and In₂O₃, HSE06's change of gap, with the lattice free, always had the measured sign, and a median error of 0.02 eV, or 18% (15 to 34% in the meta-GGAs). It missed our check on the differences between one host's dopants. The array's shape matters. For 147 dopants in two shapes of cell, scaled to one concentration, r²SCAN's change of gap differed by a median of 0.012 eV (28% of it), and for one in ten by over 0.04 eV, or more than its own size. The edges are the host's own, at Γ and at Γ, and each is the mean of any states that the dopant splits, at one k-point of the cell. Its own states, a split-off one or another valley may lie further into the gap. To that is added the undoped host's change of gap, in r²SCAN, under the strain that would free the doped cell."], "members": [{"member": "1.39% of the Se sites (2.4×10²⁰ cm⁻³)", "r²SCAN": -0.02, "TASK": -0.03, "LAK": -0.026}, {"member": "2.78% of the Se sites (4.9×10²⁰ cm⁻³)", "HSE06": -0.083, "r²SCAN": -0.047, "TASK": -0.063, "LAK": -0.054}, {"member": "6.25% of the Se sites (1.1×10²¹ cm⁻³)", "HSE06": -0.201, "r²SCAN": -0.128, "TASK": -0.162, "LAK": -0.141}], "agreement": {"margin": 0.01, "all methods": {"on_each_member's_sign": {"agree": 3, "disagree": 0}, "on_each_pair's_order": {"agree": 3, "disagree": 0}}, "TASK against r²SCAN": {"on_each_member's_sign": {"agree": 3, "disagree": 0}, "on_each_pair's_order": {"agree": 3, "disagree": 0}, "mean_difference": -0.02, "mean_absolute_difference_as_percent_of_the_mean_size": 30.8, "mean_absolute_difference_in_changes_between_members_as_percent_of_their_mean_size": 22.2}, "LAK against r²SCAN": {"on_each_member's_sign": {"agree": 3, "disagree": 0}, "on_each_pair's_order": {"agree": 3, "disagree": 0}, "mean_difference": -0.00867, "mean_absolute_difference_as_percent_of_the_mean_size": 13.3, "mean_absolute_difference_in_changes_between_members_as_percent_of_their_mean_size": 6.5}, "HSE06 against r²SCAN": {"on_each_member's_sign": {"agree": 2, "disagree": 0}, "on_each_pair's_order": {"agree": 1, "disagree": 0}, "mean_difference": -0.0545, "mean_absolute_difference_as_percent_of_the_mean_size": 62.3, "mean_absolute_difference_in_changes_between_members_as_percent_of_their_mean_size": 45.7}}}, {"quantity": "the Fermi level's depth into the conduction band, in eV", "methods_and_checks": ["Plane-wave PAW calculations in VASP 6.6.1 (our patched build) of ordered supercells with the undoped lattice, on r²SCAN's structures (with rVV10 in a layered host), with no spin–orbit coupling. Our own script unfolds their bands onto the host's. The rise of the absorption edge, or of the Fermi level over the valence edge, missed our check: for 10 donors in oxides and GaN, HSE06's was always above the measured one, by a median of 0.24 eV, or 82%, and the meta-GGAs' by 0.23 to 0.29 eV. It had the right order in 39 of the 41 pairs of one lab's samples that differ by over 0.05 eV. Between two shapes of cell, for 120 donors and acceptors in r²SCAN, the dopant's effect on the Fermi level differed by a median of 0.006 eV (2% of its depth), and for one in ten by over 0.04 eV (9%). Its effect on the mass differed by under 4% of the mass for nine in ten."], "members": [{"member": "1.39% of the Se sites (2.4×10²⁰ cm⁻³)", "r²SCAN": 0.802, "TASK": 0.674, "LAK": 0.727}, {"member": "2.78% of the Se sites (4.9×10²⁰ cm⁻³)", "HSE06": 1.095, "r²SCAN": 1.071, "TASK": 0.935, "LAK": 0.988}, {"member": "6.25% of the Se sites (1.1×10²¹ cm⁻³)", "HSE06": 1.495, "r²SCAN": 1.416, "TASK": 1.278, "LAK": 1.332}], "agreement": {"margin": 0.03, "all methods": {"on_each_member's_sign": {"agree": 3, "disagree": 0}, "on_each_pair's_order": {"agree": 3, "disagree": 0}}, "TASK against r²SCAN": {"on_each_member's_sign": {"agree": 3, "disagree": 0}, "on_each_pair's_order": {"agree": 3, "disagree": 0}, "mean_difference": -0.134, "mean_absolute_difference_as_percent_of_the_mean_size": 12.2, "mean_absolute_difference_in_changes_between_members_as_percent_of_their_mean_size": 1.6}, "LAK against r²SCAN": {"on_each_member's_sign": {"agree": 3, "disagree": 0}, "on_each_pair's_order": {"agree": 3, "disagree": 0}, "mean_difference": -0.0807, "mean_absolute_difference_as_percent_of_the_mean_size": 7.4, "mean_absolute_difference_in_changes_between_members_as_percent_of_their_mean_size": 1.5}, "HSE06 against r²SCAN": {"on_each_member's_sign": {"agree": 2, "disagree": 0}, "on_each_pair's_order": {"agree": 1, "disagree": 0}, "mean_difference": 0.0515, "mean_absolute_difference_as_percent_of_the_mean_size": 4.1, "mean_absolute_difference_in_changes_between_members_as_percent_of_their_mean_size": 15.9}}}, {"quantity": "the electrons' optical mass, in free electron masses", "methods_and_checks": ["Plane-wave PAW calculations in VASP 6.6.1 (our patched build) of ordered supercells with the undoped lattice, on r²SCAN's structures (with rVV10 in a layered host), with no spin–orbit coupling. Our own script unfolds their bands onto the host's. The masses missed our check against measured plasma energies: for 10 pairs of host and dopant, HSE06's median error was 32%, and the meta-GGAs' 19 to 34%. In HSE06, Mo in In₂O₃ got no mass, and counts as a miss. P in Ge was within 1%, Sn in In₂O₃ about 10% too light, C in GaAs 45% too heavy, and Nb in SrTiO₃ 65% too light. Two labs' masses for Al in ZnO themselves differ by a factor of 1.8. Between two shapes of cell, for 120 donors and acceptors in r²SCAN, the dopant's effect on the Fermi level differed by a median of 0.006 eV (2% of its depth), and for one in ten by over 0.04 eV (9%). Its effect on the mass differed by under 4% of the mass for nine in ten."], "members": [{"member": "1.39% of the Se sites (2.4×10²⁰ cm⁻³)", "r²SCAN": 0.263, "TASK": 0.277, "LAK": 0.272}, {"member": "2.78% of the Se sites (4.9×10²⁰ cm⁻³)", "HSE06": 0.316, "r²SCAN": 0.337, "TASK": 0.346, "LAK": 0.343}, {"member": "6.25% of the Se sites (1.1×10²¹ cm⁻³)", "HSE06": 0.44, "r²SCAN": 0.478, "TASK": 0.486, "LAK": 0.478}], "agreement": {"margin": 0.04, "all methods": {"on_each_member's_sign": {"agree": 3, "disagree": 0}, "on_each_pair's_order": {"agree": 3, "disagree": 0}}, "TASK against r²SCAN": {"on_each_member's_sign": {"agree": 3, "disagree": 0}, "on_each_pair's_order": {"agree": 3, "disagree": 0}, "mean_difference": 0.0103, "mean_absolute_difference_as_percent_of_the_mean_size": 2.9, "mean_absolute_difference_in_changes_between_members_as_percent_of_their_mean_size": 2.8}, "LAK against r²SCAN": {"on_each_member's_sign": {"agree": 3, "disagree": 0}, "on_each_pair's_order": {"agree": 3, "disagree": 0}, "mean_difference": 0.005, "mean_absolute_difference_as_percent_of_the_mean_size": 1.4, "mean_absolute_difference_in_changes_between_members_as_percent_of_their_mean_size": 4.2}, "HSE06 against r²SCAN": {"on_each_member's_sign": {"agree": 2, "disagree": 0}, "on_each_pair's_order": {"agree": 1, "disagree": 0}, "mean_difference": -0.0295, "mean_absolute_difference_as_percent_of_the_mean_size": 7.2, "mean_absolute_difference_in_changes_between_members_as_percent_of_their_mean_size": 12.1}}}, {"quantity": "the electrons' optical mass over that of the undoped host's rigid bands with as many, less one, in %", "methods_and_checks": ["Plane-wave PAW calculations in VASP 6.6.1 (our patched build) of ordered supercells with the undoped lattice, on r²SCAN's structures (with rVV10 in a layered host), with no spin–orbit coupling. Our own script unfolds their bands onto the host's. Between two shapes of cell, for 120 donors and acceptors in r²SCAN, the dopant's effect on the Fermi level differed by a median of 0.006 eV (2% of its depth), and for one in ten by over 0.04 eV (9%). Its effect on the mass differed by under 4% of the mass for nine in ten."], "members": [{"member": "1.39% of the Se sites (2.4×10²⁰ cm⁻³)", "r²SCAN": 1.0, "TASK": 1.0, "LAK": 1.0}, {"member": "2.78% of the Se sites (4.9×10²⁰ cm⁻³)", "HSE06": 1.0, "r²SCAN": 2.0, "TASK": 2.0, "LAK": 2.0}, {"member": "6.25% of the Se sites (1.1×10²¹ cm⁻³)", "HSE06": -1.0, "r²SCAN": 2.0, "TASK": 3.0, "LAK": 2.0}], "agreement": {"margin": 8.0, "all methods": {"on_each_member's_sign": {"agree": 0, "disagree": 0, "too_close_to_tell": 3}, "on_each_pair's_order": {"agree": 0, "disagree": 0, "too_close_to_tell": 3}}, "TASK against r²SCAN": {"on_each_member's_sign": {"agree": 0, "disagree": 0, "too_close_to_tell": 3}, "on_each_pair's_order": {"agree": 0, "disagree": 0, "too_close_to_tell": 3}, "mean_difference": 0.333, "mean_absolute_difference_as_percent_of_the_mean_size": null, "mean_absolute_difference_in_changes_between_members_as_percent_of_their_mean_size": null}, "LAK against r²SCAN": {"on_each_member's_sign": {"agree": 0, "disagree": 0, "too_close_to_tell": 3}, "on_each_pair's_order": {"agree": 0, "disagree": 0, "too_close_to_tell": 3}, "mean_difference": 0.0, "mean_absolute_difference_as_percent_of_the_mean_size": null, "mean_absolute_difference_in_changes_between_members_as_percent_of_their_mean_size": null}, "HSE06 against r²SCAN": {"on_each_member's_sign": {"agree": 0, "disagree": 0, "too_close_to_tell": 2}, "on_each_pair's_order": {"agree": 0, "disagree": 0, "too_close_to_tell": 1}, "mean_difference": -2.0, "mean_absolute_difference_as_percent_of_the_mean_size": null, "mean_absolute_difference_in_changes_between_members_as_percent_of_their_mean_size": null}}}, {"quantity": "the rise of the vertical absorption edge with electrons, at the undoped lattice, in eV", "methods_and_checks": ["Plane-wave PAW calculations in VASP 6.6.1 (our patched build) of ordered supercells with the undoped lattice, on r²SCAN's structures (with rVV10 in a layered host), with no spin–orbit coupling. Our own script unfolds their bands onto the host's. None of these functionals has the carriers' dynamical screening, which narrows a real doped crystal's gap, and only the hybrid has part of their exchange. The rise of the absorption edge, or of the Fermi level over the valence edge, missed our check: for 10 donors in oxides and GaN, HSE06's was always above the measured one, by a median of 0.24 eV, or 82%, and the meta-GGAs' by 0.23 to 0.29 eV. It had the right order in 39 of the 41 pairs of one lab's samples that differ by over 0.05 eV."], "members": [{"member": "1.39% of the Se sites (2.4×10²⁰ cm⁻³)", "r²SCAN": 0.88, "TASK": 0.742, "LAK": 0.798}, {"member": "2.78% of the Se sites (4.9×10²⁰ cm⁻³)", "HSE06": 1.179, "r²SCAN": 1.182, "TASK": 1.03, "LAK": 1.09}, {"member": "6.25% of the Se sites (1.1×10²¹ cm⁻³)", "HSE06": 1.393, "r²SCAN": 1.372, "TASK": 1.196, "LAK": 1.3}], "agreement": {"margin": 0.03, "all methods": {"on_each_member's_sign": {"agree": 3, "disagree": 0}, "on_each_pair's_order": {"agree": 3, "disagree": 0}}, "TASK against r²SCAN": {"on_each_member's_sign": {"agree": 3, "disagree": 0}, "on_each_pair's_order": {"agree": 3, "disagree": 0}, "mean_difference": -0.155, "mean_absolute_difference_as_percent_of_the_mean_size": 13.6, "mean_absolute_difference_in_changes_between_members_as_percent_of_their_mean_size": 7.7}, "LAK against r²SCAN": {"on_each_member's_sign": {"agree": 3, "disagree": 0}, "on_each_pair's_order": {"agree": 3, "disagree": 0}, "mean_difference": -0.082, "mean_absolute_difference_as_percent_of_the_mean_size": 7.2, "mean_absolute_difference_in_changes_between_members_as_percent_of_their_mean_size": 4.1}, "HSE06 against r²SCAN": {"on_each_member's_sign": {"agree": 2, "disagree": 0}, "on_each_pair's_order": {"agree": 1, "disagree": 0}, "mean_difference": 0.009, "mean_absolute_difference_as_percent_of_the_mean_size": 0.9, "mean_absolute_difference_in_changes_between_members_as_percent_of_their_mean_size": 12.6}}}, {"quantity": "the lattice's mean linear strain over the dopants' density, in Å³", "methods_and_checks": ["r²SCAN in VASP 6.6.1 (our patched build): the stress of an ordered supercell, relaxed at the undoped lattice, over the host's stiffness. Against measured lattices, for 17 dopants in Si, Ge, diamond, GaAs, GaSb and two oxides, the median error in the strain over the dopants' density was 0.25 Å³, or 9%, with every sign right, which passed our check. In those oxides, Nb's in SrTiO₃ was 1% too large, and Sn's in In₂O₃ 37% too small. It has no layered host."], "members": [{"member": "1.39% of the Se sites (2.4×10²⁰ cm⁻³)", "r²SCAN": 3.78}, {"member": "2.78% of the Se sites (4.9×10²⁰ cm⁻³)", "r²SCAN": 3.71}, {"member": "6.25% of the Se sites (1.1×10²¹ cm⁻³)", "r²SCAN": 3.33}]}]}